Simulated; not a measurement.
{"material": "amorphous Sn₄₄In₂₉Ga₂₇ oxide", "family": "amorphous oxide semiconductors", "design": {"base": "Sn", "second": "In", "second_percent": 29, "third": "Ga", "third_percent": 27, "fourth": null, "fourth_percent": 0}, "nominal_atomic_percent": {"Ga": 9.93, "In": 10.66, "O": 63.24, "Sn": 16.18}, "method": "One cell of this glass, which learned potentials quenched from the melt and DFT then relaxed. One cell's values scatter about the glass's. Springs kept the hot anions from pairing. So fast a quench leaves more disorder than a real glass has, and the composition may really crystallise or unmix. VASP then calculated the cells in r²SCAN+rVV10 at one k-point, without spin. A cell counts as relaxed if no force is over 0.15 eV/Å. A learned potential proposes how the ions follow a strain or a field, and directions in which it slides are pinned. That can leave one cell's modulus a fifth too high. The moduli are Voigt's averages, an upper bound. Neighbours are counted within 1.32 times the cation's usual distance to its three nearest anions, and their means are over the cations. The mean bond length averages each kind of bond's median. The formation energy is from the elements' crystals and molecules, whose runs had their own cutoff and k-meshes, with no correction. The electrons' responses are plain r²SCAN's. ε∞ is from our DFT code, by perturbation theory on a 3×3×3 mesh, with the cells as VASP had relaxed them. The ions' part of κ is VASP's, with Born charges from a finite field at one k-point. The spectrum is VASP's, of independent electrons on a 3×3×3 mesh, with the empty bands raised by HSE06's shift. Tauc's line is fitted where α is 30,000 to 200,000 per cm, and no gap is given where it ends well below the cells' lowest transitions. The index is at 633 nm, from our DFT code's ε∞, with that spectrum's dispersion.", "check_against_measurements": {"summary": "Against measurements on dense films and bulk glasses of oxides and oxynitrides, this method's mean error, and its root-mean-square error in a change, were: density 1% low and 5% (45 cases); Young's modulus 18% low and 21% (29 cases); index 1% high and 3% (34 cases); dielectric constant κ 3% low and 37% (76 cases); Tauc gap 13% low and 23% (31 cases, and 1 with no value). Over amorphous materials of all sorts, they were 1% high and 2% for 50 bond lengths, and 1% high and 13% for 53 coordination numbers. No formation energy or thermal conductivity was compared. Those cases had ε∞ from VASP's finite field at one k-point, so the index and κ with our DFT code's ε∞ haven't been compared with measurements.", "properties": {"density": {"bar": "met", "least_change_taken_as_resolved": "12%"}, "Young's modulus": {"bar": "missed, with an error in a change of 21% (23% among films), against a bar of 11% and 64% for predicting no change", "least_change_taken_as_resolved": "26%"}, "refractive index": {"bar": "missed, with an error in a change of 4.1% among films, against a bar of 3.5% and 19% for predicting no change", "least_change_taken_as_resolved": "7%"}, "dielectric constant κ": {"bar": "missed, with an error in a change of 37% (45% among films), against a bar of 15% and 90% for predicting no change", "least_change_taken_as_resolved": "57%"}, "mean bond length": {"bar": "missed, with an error in a change of 2.7% among films, against a bar of 2% and 22% for predicting no change", "least_change_taken_as_resolved": "4%"}, "mean coordination number": {"bar": "missed, with an error in a change of 13% (15% among films), against a bar of 10% and 69% for predicting no change", "least_change_taken_as_resolved": "17%"}}}, "atoms_in_the_cell": {"Ga": 10, "In": 10, "O": 62, "Sn": 16}, "density_g_per_cm3": 6.487, "youngs_modulus_gpa": 133.079, "mean_coordination": 5.556, "mean_bond_length_angstrom": 2.059, "formation_energy_ev_per_atom": -1.83, "static_dielectric_constant": 14.098, "refractive_index": 2.118, "bulk_modulus_gpa": 122.691, "shear_modulus_gpa": 50.438, "electronic_dielectric_constant": 4.27, "hse06_gap_between_levels_at_gamma_ev": 2.552, "failures": [], "structure_from_the_learned_potential": {"cubic_cell_side_angstrom": 10.692, "positions_angstrom": {"Ga": [[0.811, 4.144, 10.006], [3.712, 3.558, 4.42], [5.572, 5.37, 6.826], [8.284, 9.677, 4.604], [5.672, 1.993, 6.02], [10.191, 7.165, 3.78], [1.695, 2.82, 1.973], [3.932, 0.739, 2.783], [5.599, 8.784, 3.627], [0.497, 0.014, 2.906]], "In": [[4.087, 3.383, 0.173], [9.081, 4.666, 1.663], [0.47, 1.165, 7.839], [7.843, 0.429, 7.783], [3.846, 8.94, 0.454], [2.818, 0.147, 5.595], [9.12, 4.909, 6.387], [8.388, 8.516, 1.388], [3.668, 0.487, 8.782], [2.827, 7.233, 8.194]], "O": [[10.001, 3.355, 0.159], [10.451, 0.29, 9.693], [1.249, 2.754, 8.993], [9.636, 6.853, 7.445], [4.409, 7.593, 9.653], [8.986, 4.432, 8.394], [6.747, 2.335, 7.556], [1.106, 3.758, 6.468], [9.61, 3.579, 4.74], [7.451, 7.122, 8.922], [9.492, 8.145, 10.322], [9.588, 8.402, 5.005], [7.271, 5.928, 6.303], [4.005, 2.585, 8.989], [1.888, 7.546, 6.095], [2.49, 1.484, 7.177], [9.657, 0.304, 3.988], [8.412, 2.545, 2.053], [2.211, 0.074, 3.556], [2.001, 2.925, 3.799], [10.415, 5.928, 5.098], [0.976, 8.249, 8.599], [5.824, 1.222, 2.336], [2.145, 4.215, 0.736], [0.45, 4.76, 2.556], [6.723, 8.597, 5.529], [9.288, 6.796, 2.259], [6.609, 9.39, 8.028], [9.133, 9.422, 7.358], [0.869, 10.358, 6.33], [3.278, 1.92, 1.493], [2.463, 5.206, 8.703], [4.812, 4.001, 3.004], [4.606, 6.95, 6.863], [1.262, 7.415, 3.283], [5.124, 10.55, 10.222], [4.256, 1.691, 4.508], [8.004, 1.594, 9.693], [3.425, 6.585, 2.349], [4.498, 9.641, 2.326], [0.389, 1.542, 1.826], [4.874, 0.453, 6.706], [2.778, 5.226, 4.695], [10.56, 9.543, 1.635], [6.346, 7.419, 1.133], [3.386, 9.343, 7.7], [4.058, 9.08, 4.906], [6.166, 2.858, 0.196], [8.17, 10.605, 0.891], [6.967, 2.761, 4.801], [9.39, 1.74, 7.004], [7.526, 0.38, 5.564], [7.85, 5.19, 10.573], [1.95, 7.817, 0.445], [2.411, 10.258, 10.295], [0.173, 5.783, 10.545], [4.905, 5.226, 0.533], [7.19, 4.921, 2.671], [7.332, 9.18, 3.114], [5.198, 6.998, 4.005], [4.539, 3.781, 6.231], [5.841, 4.873, 8.629]], "Sn": [[9.551, 1.426, 0.491], [7.3, 3.504, 9.179], [5.973, 6.421, 10.039], [5.415, 5.915, 2.344], [9.259, 6.323, 9.443], [6.611, 3.005, 2.835], [3.029, 7.209, 4.408], [1.584, 6.222, 1.552], [8.854, 1.809, 5.068], [0.87, 4.383, 4.608], [0.619, 9.211, 10.389], [2.688, 3.494, 7.681], [0.202, 8.521, 6.744], [5.096, 9.063, 6.75], [7.813, 7.885, 7.112], [6.492, 0.865, 0.449]]}}, "structure_relaxed_by_dft": {"cubic_cell_side_angstrom": 10.664, "positions_angstrom": {"Ga": [[0.842, 4.148, 9.957], [3.703, 3.535, 4.407], [5.546, 5.352, 6.794], [8.265, 9.669, 4.589], [5.665, 1.969, 5.99], [10.162, 7.154, 3.753], [1.679, 2.829, 1.981], [3.934, 0.721, 2.776], [5.604, 8.744, 3.654], [0.498, 10.661, 2.897]], "In": [[4.082, 3.366, 0.184], [9.073, 4.653, 1.65], [0.462, 1.168, 7.809], [7.813, 0.436, 7.765], [3.839, 8.903, 0.468], [2.799, 0.144, 5.573], [9.081, 4.904, 6.352], [8.361, 8.491, 1.369], [3.635, 0.494, 8.777], [2.802, 7.215, 8.186]], "O": [[9.992, 3.352, 0.147], [10.417, 0.286, 9.659], [1.284, 2.709, 8.994], [9.607, 6.841, 7.414], [4.39, 7.572, 9.62], [8.964, 4.423, 8.355], [6.733, 2.348, 7.53], [1.089, 3.774, 6.482], [9.592, 3.578, 4.709], [7.424, 7.091, 8.883], [9.453, 8.126, 10.276], [9.562, 8.383, 4.987], [7.239, 5.924, 6.259], [4.024, 2.58, 8.965], [1.877, 7.514, 6.085], [2.484, 1.487, 7.135], [9.635, 0.311, 3.985], [8.415, 2.53, 2.065], [2.214, 0.05, 3.54], [1.984, 2.888, 3.824], [10.388, 5.921, 5.081], [0.956, 8.225, 8.576], [5.826, 1.205, 2.342], [2.158, 4.22, 0.741], [0.472, 4.73, 2.557], [6.683, 8.599, 5.51], [9.271, 6.767, 2.228], [6.587, 9.359, 8.022], [9.094, 9.411, 7.316], [0.859, 10.328, 6.305], [3.268, 1.917, 1.502], [2.414, 5.181, 8.704], [4.793, 3.988, 2.984], [4.574, 6.932, 6.854], [1.271, 7.406, 3.268], [5.104, 10.515, 10.205], [4.258, 1.665, 4.501], [7.988, 1.597, 9.663], [3.43, 6.588, 2.338], [4.503, 9.596, 2.334], [0.401, 1.522, 1.808], [4.863, 0.449, 6.721], [2.771, 5.213, 4.673], [10.525, 9.484, 1.636], [6.329, 7.409, 1.124], [3.344, 9.323, 7.7], [4.036, 9.053, 4.907], [6.164, 2.854, 0.225], [8.159, 10.579, 0.891], [6.946, 2.794, 4.781], [9.361, 1.747, 6.967], [7.474, 0.405, 5.538], [7.826, 5.17, 10.54], [1.949, 7.784, 0.419], [2.395, 10.238, 10.294], [0.165, 5.774, 10.527], [4.893, 5.214, 0.532], [7.182, 4.919, 2.655], [7.327, 9.144, 3.098], [5.19, 6.95, 4.026], [4.514, 3.77, 6.217], [5.818, 4.857, 8.601]], "Sn": [[9.534, 1.429, 0.481], [7.286, 3.504, 9.155], [5.951, 6.405, 10.009], [5.41, 5.902, 2.341], [9.234, 6.304, 9.409], [6.599, 3.003, 2.806], [3.026, 7.195, 4.404], [1.595, 6.205, 1.543], [8.815, 1.822, 5.036], [0.872, 4.373, 4.613], [0.61, 9.186, 10.362], [2.693, 3.478, 7.663], [0.195, 8.494, 6.719], [5.06, 9.044, 6.76], [7.782, 7.869, 7.085], [6.479, 0.855, 0.45]]}}, "run_times": ["r²SCAN response to a field in our DFT code, 4 runs (98 atoms): 28 to 29 s each on one H100."]}